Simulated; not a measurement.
{"formula": "Ce5Th3N8", "space_group": "R-3m", "property": "relaxed structure and formation energy", "method": {"name": "r²SCAN", "program": "our DFT code", "known_error": "On compounds other than oxides and halides in our tests, it missed measured formation enthalpies by 0.06 eV per atom and volumes by 1.6% on average. Its competing phases and elements may have used any of our builds. Put on one zero, their energies agreed within 0.13 meV per atom in nine of ten, but about one magnetic run in fifty ended in another state."}, "notes": ["A learned potential took the relaxation's first steps, and DFT finished it. No distortion of lower symmetry was looked for, except any that an order of spins or orbitals brings, so the crystal may be unstable against one.", "The values with spin–orbit coupling rest on a further run, with no atom moved and the spins started along c. All the others leave it out. In our tests on ThN and ThTe, the coupling raised the formation energy by 0.01 eV per atom in our DFT code, but by 0.06 and 0.03 in VASP.", "The hull is built from a list of measured and predicted phases of these elements, in the same method. Most of those were relaxed by a learned potential and then loosely by DFT, which in a few left the potential's cell as it was.", "In our tests the cohesive energies of Th to Cm missed by up to 1 eV per atom.", "The states at the Fermi level are averaged over about 0.1 eV.", "A label such as Ce1 counts that element's sites, in the structure's order.", "The formation energy is relative to fcc Ce, fcc Th and N₂ molecules.", "Our list of phases has no other structure of this formula, so none was compared.", "r²SCAN leaves the 4f electron of trivalent Ce at the Fermi level, which can make an insulator a metal. A partly filled 4f shell has several states in r²SCAN, and a calculation can end in one that is up to 0.1 eV per atom above the lowest.", "Thorium has no stable isotope, so this crystal is radioactive.", "r²SCAN can give a metal moments that are too large, or that the real one lacks, and can choose the wrong order.", "The moment on Ce is the spin alone, without the orbital moment, which opposes the spin and is usually larger."], "caution": "Some of these results are doubtful; see the notes after them.", "values": {"formation_energy_eV_per_atom": -1.728, "energy_above_hull_meV_per_atom": 2, "cohesive_energy_eV_per_atom": 6.48, "band_gap_eV": 0.0, "states_at_fermi_level_per_eV_per_atom": 0.75, "unenhanced_sommerfeld_coefficient_mJ_per_K2_per_mol_of_atoms": 1.76, "density_g_per_cm3": 9.24, "volume_Å3_per_atom": 16.94, "magnetic_order": "ferromagnetic", "kind_of_order_is_decided_in_this_method": false, "net_moment_μB_per_formula_unit": 4.23, "formation_energy_with_spin_orbit_eV_per_atom": -1.729, "band_gap_with_spin_orbit_eV": 0.0, "states_at_fermi_level_with_spin_orbit_per_eV_per_atom": 0.73, "dimensions_of_bonding": 3, "is_polar": false, "nearest_neighbours_Å": {"Th–N": 2.54, "Ce–N": 2.57}, "neighbours": {"Ce1": "6 N at 2.57 Å, 6 Ce at 3.63 Å and 6 Th at 3.64 Å [CeN₆ octahedron]", "Ce2": "6 N at 2.57 Å, 6 Th at 3.63 Å and 6 Ce at 3.64 Å [CeN₆ octahedron]", "Ce3": "6 N at 2.60 Å, 4 Th at 3.63 Å and 8 Ce (2 at 3.63 and 6 at 3.64 Å) [CeN₆ octahedron]", "Th": "6 N at 2.54 Å, 8 Ce (6 at 3.63 and 2 at 3.64 Å) and 4 Th at 3.64 Å [ThN₆ octahedron]", "N1": "3 Th at 2.54 Å and 3 Ce at 2.60 Å", "N2": "2 Th at 2.54 Å and 4 Ce (2 at 2.57 and 2 at 2.60 Å)"}, "lowest_mixture_of_other_formulas": [{"formula": "Ce3ThN4", "space_group": "Pm-3m", "share_of_atoms": 0.5, "formation_energy_eV_per_atom": -1.724, "structure_is_from": "Alexandria"}, {"formula": "CeThN2", "space_group": "P4/mmm", "share_of_atoms": 0.5, "formation_energy_eV_per_atom": -1.735, "structure_is_by_analogy": true}], "energy_above_that_mixture_meV_per_atom": 2}, "structure": {"cell": {"a": 7.273, "c": 17.75}, "sites": [["Ce", "3a", 0, 0, 0], ["Ce", "3b", 0, 0, 0.5], ["Ce", "9d", 0.5, 0, 0.5], ["Th", "9e", 0.5, 0, 0], ["N", "6c", 0, 0, 0.2528], ["N", "18h", 0.1686, 0.8314, 0.0814]], "relaxed_in": "r²SCAN", "before_relaxation": {"source": "a calculated one from the Alexandria database", "space_group": "R-3m", "cell": {"a": 7.228, "c": 17.649}, "sites": [["Ce", "3a", 0, 0, 0], ["Ce", "3b", 0, 0, 0.5], ["Ce", "9d", 0.5, 0, 0.5], ["Th", "9e", 0.5, 0, 0], ["N", "6c", 0, 0, 0.2493], ["N", "18h", 0.1661, 0.8339, 0.0838]]}}, "notes_on_the_results": {"notes": ["Through their 6 N, Ce1 and Ce2 each share edges with 6 Ce and 6 Th, and corners with 6 Ce (Ce–N–Ce 178°). Through its 6 N, Ce3 shares edges with 8 Ce and 4 Th, and corners with 6 Th. Through its 6 N, Th shares edges with 8 Ce and 4 Th, and corners with 6 Ce.", "The relaxed crystal is itself among the listed phases, one from Alexandria.", "The magnetic order is undecided, since the lowest states are too close to rank with confidence."]}, "run_times": {"relaxation_and_ground_state": ["The learned potential PET-MAD, first guess at the structure, which DFT may not use (16 atoms): 9 s on 4 vCPUs (Intel Xeon).", "Our DFT code, r²SCAN single point, 10 runs (16 atoms): from 7 s (5×5×5 k-mesh, light settings) to 13 s (50 k-points, spin-polarised, light settings) on 4 vCPUs (AMD EPYC), summing to 1.8 min.", "Our DFT code, r²SCAN single point, 12 runs (spin-polarised): from 8 s (16 atoms, 5×5×5 k-mesh, light settings) to 75 s (32 atoms, 200 k-points) on 16 vCPUs, summing to 5.2 min.", "Our DFT code, r²SCAN relaxation (16 atoms, 196 k-points, spin-polarised, 6 steps): 29 s on 16 vCPUs (Intel Xeon).", "Our DFT code, r²SCAN single point with band energies (16 atoms, 400 k-points, bands at 101 k-points, spin-polarised): 43 s on 16 vCPUs (Intel Xeon).", "Our DFT code, r²SCAN single point with density of states (16 atoms, 4×4×4 k-mesh, 8×8×8 k-mesh for the density of states, spin-polarised): 19 s on 16 vCPUs (Intel Xeon).", "Our DFT code, r²SCAN+SOC single point with density of states (16 atoms, 4×4×4 k-mesh, 8×8×8 k-mesh for the density of states): 56 s on 16 vCPUs (Intel Xeon).", "Together these used 2.2 vCPU-hours."]}}